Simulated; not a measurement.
{"formula": "NaI", "space_group": "Fm-3m", "property": "sound speeds, the Debye temperature, and rough estimates of the thermal conductivity", "method": {"name": "Christoffel's equation for sound, starting from the crystal as relaxed in vdW-DF3-opt2", "program": "VASP 6.6.1", "run_in": "vdW-DF3-opt2", "by_quantity": ["Debye temperature, longitudinal speed of sound, transverse speed of sound: vdW-DF3-opt2, from the elastic constants"], "in_general": "The elastic constants, from strained cells in the ground state's own method, give the speeds and the Debye temperature. Cahill's model gives the conductivity of a glass, and Slack's formula a rough one for the crystal, with no scattering calculated and the anharmonicity guessed from Poisson's ratio. In our test on 51 measured crystals, with r²SCAN's elastic constants, Slack's was typically off by a factor of 2.6, either way. The ground state's own program gives the stresses. Our own scripts fit the elastic constants to them, and apply the published formulas."}, "values": {"longitudinal_sound_speed_of_a_polycrystal_in_km/s": 2.87, "shear_sound_speed_of_a_polycrystal_in_km/s": 1.64, "Debye_mean_of_the_sound_speeds_in_km/s": 1.8, "highest_sound_speed_in_any_direction_in_km/s": 3.18, "lowest_sound_speed_in_any_direction_in_km/s": 1.42, "acoustic_impedance_of_a_polycrystal_in_MRayl": 10.9, "Debye_temperature_from_the_elastic_constants_in_K": 167, "least_lattice_thermal_conductivity_at_300_K_by_Cahill's_model_in_W/(m_K)": 0.33, "lattice_thermal_conductivity_at_300_K_by_Slack's_formula_in_W/(m_K)": 3.1}, "structure": {"cell": {"a": 6.411}, "sites": [["Na", "4a", 0, 0, 0], ["I", "4b", 0.5, 0.5, 0.5]], "relaxed_in": "vdW-DF3-opt2", "starting_structure": "a measured one from the Crystallography Open Database"}, "notes_on_the_results": {"notes": ["Sound, from the elastic constants by VASP's vdW-DF3-opt2: in a polycrystal 2.87 km/s lengthwise and 1.64 in shear, from a bulk modulus of 17.7 GPa, a shear modulus of 10.1 GPa and a density of 3.78 g/cm³. Its acoustic impedance is 10.9 MRayl.", "The three waves' speeds in km/s are 3.18, 1.42 and 1.42 along a. Over all directions they range from 1.42 to 3.18.", "Debye temperature: 167 K, from a mean speed of 1.80 km/s, which is over the single crystal's directions and weights the slowest waves most.", "Cahill's model gives 0.33 W/(m K) at 300 K for the conductivity that its lattice would have as a glass, which is roughly the least that it could have.", "Slack's formula gives 3.1 W/(m K) at 300 K, for 2 atoms in the primitive cell and a Grüneisen parameter of 1.55, which is only guessed from Poisson's ratio, 0.26. No scattering of phonons was calculated."]}, "run_times": {"this_calculation": ["The learned potential PET-OMat, finite-difference Hessian to precondition DFT's relaxation, 2 runs (2 atoms): 1 s each on 4 vCPUs (AMD EPYC).", "VASP, vdW-DF3-opt2 relaxation in a fixed cell for the elastic constants, 2 runs (2 atoms, 7×7×7 k-mesh, 1 step): 14 to 35 s each on 16 vCPUs.", "Together these used 13 vCPU-minutes."]}}